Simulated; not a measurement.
{"fragment": "HCHO", "formula": "CH2O", "covered_by": "(Cp)*, 3 in the cell, or 1.9 a nm²", "abbreviations": {"Cp": "cyclopentadienyl, C5H5"}, "face": "Ru(0001)", "about": "Part of a network of reactions for the thermal atomic layer deposition of Ru on itself. The slab was cut from the crystal at rev-vdW-DF2's lattice (a = 2.711, c = 4.276 Å), and is 6.4 Å thick, with its lowest 50% of atoms held. In rev-vdW-DF2's tests of this slab with Cl, CO and an adatom, a finer k-mesh than the energies' moved an energy of adsorption by up to 0.01 eV (0.5%), a wider cell (where the site was the same) by 0.01 eV (0.6%), and more held layers by 0.07 eV (3.3%), where the percentages are of those energies' mean size.", "method": "Plane-wave PAW DFT in our DFT code. rev-vdW-DF2 made the structures and vibrations, from starts that learned potentials proposed, and r²SCAN+rVV10, optB88-vdW and RPBE are single points on those structures. optB88-vdW is close kin to rev-vdW-DF2, so their agreement shows little. RPBE has no dispersion, so it binds large fragments too weakly, to the slab and to each other. A star marks what is adsorbed. Energies are electronic, with no zero-point energy unless they say so. PET-MAD ran with D3 dispersion. The slab is Ru100, with its lowest 50 atoms held, in a cell of 1.59 nm² by 22.5 Å, with a dipole correction. Its k-mesh is 2×2 shifted for structures and 3×3 shifted for energies, which are extrapolated from a Gaussian smearing of 0.2 eV. Each energy had a search for lower electronic states. rev-vdW-DF2's also tested for a magnet, and the other methods have spin only where it found one. In a bond or a structure the slab's atoms are marked (s) and the layer's (l), and z is from the slab's highest atom under the layer alone. Atoms count as bonded within 1.22 times the sum of their covalent radii plus 0.1 Å, and hollows of different stacking aren't told apart. Wavenumbers are with the slab held still, so by the reduced mass the stretch of a bond to one of its atoms is too low, by up to about half where that atom is much the lighter. The layer is held still too, so the stretch of a heavy atom's bond to one of its light atoms can be several times too low. The layer's copies are spectators, and whatever the equation names is added to them. Every structure has that same count, which stay whole on the slab but are arranged anew, and its energy is taken against the layer alone, as its own search arranged it, which needn't be the lowest way. What is added can squeeze the spectators into the rest of a small cell, which can cost more than on a wide face at this coverage. Only a metal atom that is added, bare or in a complex, may bond to spectators, and not if one of its ligands is their like. Any other bond to one counts as another species, and so as another step. Whether such a layer would form, or last at a process's temperature, isn't tested here.", "the_layer_alone_in_rev-vdW-DF2": {"copies_by_their_bonds": {"C to 1 Ru (×5)": 3}}, "known_errors": ["Against 9 binding energies of H, O and small molecules on Ru, Rh and Ir, derived from measurements, the mean absolute error was 0.33 eV (29% of the mean size) in rev-vdW-DF2, 0.49 (43%) in r²SCAN+rVV10, 0.33 (29%) in optB88-vdW and 0.29 (25%) in RPBE. In rev-vdW-DF2, all of them were too strong. RPBE's error is mostly that of NH₃ and two alkanes, which it binds too weakly or not at all. In rev-vdW-DF2, 7 differences between them of over 0.2 eV (0.61 on average) were 25% off, and 100% had the right sign. So rev-vdW-DF2 missed our pass mark (0.2 eV and 25%, with differences under 50% off and 85% right in sign). Trends between faces are barely tested. No measured case had a halogen, a precursor or a large ligand, or was on Mo or a compound.", "That check is of clean faces. Among spectators only two values were checked, water's binding among O on Ru and CO's barrier to burning among O on Rh (with 0.44 of a layer, against the measured 0.5), and the mean absolute error was 0.18 eV (20% of the mean size) in rev-vdW-DF2, 0.33 (37%) in r²SCAN+rVV10, 0.18 (21%) in optB88-vdW and 0.27 (30%) in RPBE. These are too few for a pass.", "A lower arrangement may exist. A fragment that is no step's reactant has seldom had such a start.", "Of 161 random states and tops on covered faces, a search twice as long from another seed found one lower by over 0.1 eV for 29 (18%), by 1.12 eV at most, and only a higher one for 25. It found one for 1 of the 2 that had none.", "In 14 random cases with no spin in the narrower cells, VASP's r²SCAN+rVV10 gave the saddles' heights over their two ends within 0.008 eV of this program's on average (1.0% of their mean size), and 0.04 eV at worst."], "search": "The learned potential PET-MAD relaxed 73 starts, and then 64 changes to the lowest. Another learned potential relaxed the lowest again. DFT relaxed 4 of the proposed structures.", "reaction": "HCHO(g) → HCHO*", "its_energy_eV": {"covered": {"rev-vdW-DF2": -1.42, "r²SCAN+rVV10": -1.72, "optB88-vdW": -1.31, "RPBE": -0.45, "range": "1.27 eV, 104% of their mean size (0.41 eV without RPBE)", "signs": "agree"}, "clean": {"rev-vdW-DF2": -1.39, "r²SCAN+rVV10": -1.61, "optB88-vdW": -1.36, "RPBE": -0.59}}, "rise_from_the_clean_face_eV": {"rev-vdW-DF2": -0.03, "r²SCAN+rVV10": -0.11, "optB88-vdW": 0.05, "RPBE": 0.13, "range": "0.24 eV, of values near zero (0.16 eV without RPBE)", "signs": "differ"}, "in_rev-vdW-DF2": {"bonded": "C to 3 Ru; O to 1 Ru", "bonded_on_the_clean_face": "C to 1 Ru; O to 2 Ru", "bonds_to_the_slab_Å": {"C1–Ru(s)": [2.27, 2.29, 2.33], "O4–Ru(s)": [2.06]}, "own_bonds_Å": {"C1–H2": 1.16, "C1–H3": 1.15, "C1–O4": 1.33}, "bader_charge_e": -0.63, "bader_charges_e": {"C1": 0.36, "H2": 0.01, "H3": 0.01, "O4": -1.01}, "work_function_eV": {"the_layer_alone": 3.97, "with_it": 3.99}, "wavenumbers_cm-1": "144 153 274 336 367 509 1010 1083 1164 1271 2353 2443", "to_the_nearest_spectators_Å": ["H3–H(l) 2.19", "H2–H(l) 2.54", "O4–H(l) 2.71"], "structure_Å": "C1 0.00 0.00 1.61; H2 0.05 1.12 1.90; H3 0.99 -0.47 1.94; O4 -1.11 -0.63 2.00; Ru(s) -1.34 -0.80 -0.04; Ru(s) 1.42 -0.80 -0.06; Ru(s) 0.02 1.57 -0.06; H(l) 0.74 -2.56 2.54; H(l) 1.08 3.35 2.56; H(l) -3.64 -1.45 2.52"}, "notes": ["Some of the clean face's values are from a cell of another width."], "run_times": ["a search for a fragment's layers with the learned potential PET-MAD (180 atoms): 3,117 s on 16 vCPUs (AMD EPYC).", "anneals by molecular dynamics, and relaxations with a learned potential, and not DFT (130 atoms): 112 s on one shared H100.", "relaxations with a learned potential, and not DFT, 2 runs (130 to 134 atoms): 1 to 2 s each on one shared H100.", "rev-vdW-DF2 relaxation of a slab in our DFT code, 8 runs (130 to 134 atoms): 353 to 1,594 s each on 16 vCPUs (AMD EPYC, Intel Xeon).", "rev-vdW-DF2 single point on a slab in our DFT code, with a search for lower electronic states, 5 runs (130 to 134 atoms): 76 to 2,332 s each on 16 vCPUs (AMD EPYC, Intel Xeon).", "a search for a fragment's poses with the learned potential PET-MAD (104 atoms): 192 s on 16 vCPUs (AMD EPYC).", "a search for a fragment's poses among spectators with the learned potential PET-MAD (134 atoms): 537 s on 16 vCPUs (AMD EPYC).", "r²SCAN+rVV10 single point on a slab in our DFT code, with a search for lower electronic states, 2 runs (130 to 134 atoms): 433 to 446 s each on 16 vCPUs (AMD EPYC, Intel Xeon).", "optB88-vdW single point on a slab in our DFT code, with a search for lower electronic states, 2 runs (130 to 134 atoms): 117 to 132 s each on 16 vCPUs (AMD EPYC).", "RPBE single point on a slab in our DFT code, with a search for lower electronic states, 2 runs (130 to 134 atoms): 102 to 126 s each on 16 vCPUs (AMD EPYC, Intel Xeon).", "rev-vdW-DF2 force constants of an adsorbate by finite differences in our DFT code (134 atoms): 1,671 s on 16 vCPUs (Intel Xeon)."]}